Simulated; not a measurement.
{"formula": "Cu6GaSn", "space_group": "P-6m2", "property": "Bader charges", "method": {"name": "r²SCAN, with Bader's analysis of the density", "program": "our DFT code", "known_error": "In our tests on over 100 crystals, our DFT code's and VASP's mean charges of an element differed by 0.01 e in the median, and by about 0.3 e at most, in perchlorates, where our DFT code's match a calculation with all the electrons."}, "notes": ["A Bader charge is not an oxidation state: in a salt it's usually smaller, and in an alloy it also counts how the atoms share the space.", "Our own script averages the atoms' charges, and gives any maximum of the density on a bond between two like atoms of a non-metal or metalloid to those atoms.", "Electrons between the atoms, as in an electride, count as an atom's unless the density has a maximum there.", "The values leave out spin–orbit coupling.", "The remaining notes are on the crystal's structure and ground state.", "r²SCAN puts grey tin, the reference for Sn, about 0.1 eV per atom too far below white tin, the metal (against the real difference in Mehl et al., arXiv:2010.07168). So a metal's formation energy can be about 0.1 eV too high for each Sn atom, as our fit to measured intermetallics also finds, with a wide scatter. That changes its energy above the hull only where elemental Sn is a competing phase."], "structure": {"cell": {"a": 5.352, "c": 4.231}, "sites": [["Cu", "3j", 0.5096, 0.4904, 0], ["Cu", "3k", 0.8321, 0.1679, 0.5], ["Ga", "1a", 0, 0, 0], ["Sn", "1d", "1/3", "2/3", 0.5]], "relaxed_in": "r²SCAN", "starting_structure": "a calculated one from the Alexandria database"}, "values": {"mean_charges_e": {"Cu": -0.08, "Ga": 0.2, "Sn": 0.26}, "mean_basin_volumes_Å3": {"Cu": 12.3, "Ga": 13.9, "Sn": 17.1}}, "ground_state": {"method": "r²SCAN", "program": "our DFT code", "energy_above_hull_meV_per_atom": 39, "magnetic_order": "none"}, "run_times": {"this_property": ["Our DFT code, r²SCAN single point with Bader charges (8 atoms, 1,200 k-points): 49 s on 4 vCPUs (AMD EPYC)."]}}